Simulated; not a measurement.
{"formula": "Sm4Fe3B6", "space_group": "C2/m", "property": "altermagnetism and spin splitting", "method": {"name": "r²SCAN", "program": "our DFT code", "known_error": "Its classing of a given order agreed with a second analysis for all 137 antiferromagnets in our tests, so it is as sure as the calculated order and structure."}, "notes": ["The class leaves out the moments of the 4f electrons that are held in the core, and so holds only while those have no order of their own.", "The remaining notes are on the crystal's structure and ground state.", "Sm is calculated as trivalent, with its 4f electrons held in the core, so their moment and levels are left out. Its PAW file is pslibrary's, regenerated with an added f projector that was set by agreement with VASP.", "r²SCAN puts the magnetic metals Cr, Fe and Co too low in energy beside many of their compounds, so one that has been made can seem unstable, most of all where that element is among its competing phases.", "r²SCAN can give a metal moments that are too large, or that the real one lacks, and can choose the wrong order."], "values": {"is_altermagnet_without_4f_moments": false, "largest_spin_moment_within_a_sphere_without_4f_moments_μB": 3.05}, "structure": {"cell": {"a": 9.33, "b": 5.377, "c": 7.767, "beta": 106.27}, "sites": [["Sm", "4i", 0.2298, 0, 0.7711], ["Sm", "4i", 0.4384, 0, 0.2301], ["Fe", "2a", 0, 0, 0], ["Fe", "4i", 0.126, 0, 0.3366], ["B", "4h", 0, 0.1675, 0.5], ["B", "8j", 0.1672, 0.3337, 0.5011]], "relaxed_in": "r²SCAN", "starting_structure": "a calculated one from the Materials Project"}, "ground_state": {"method": "r²SCAN", "program": "our DFT code", "energy_above_hull_meV_per_atom": 79, "magnetic_order_without_4f_moments": "antiferromagnetic"}, "notes_on_the_results": {"notes": ["In the calculated order, spins are parallel out to 2.55 Å, and opposed in all of the Fe2–Fe2 pairs at 3.91 Å and in none at 3.97 Å. An element's sites are numbered as they come in the structure. The real crystal's pattern can be another.", "It isn't an altermagnet, since a translation takes one spin's atoms to the other's, which makes the two spins' bands the same at every k-point. None of the orders that were searched is one.", "The remaining notes are on the crystal's structure and ground state.", "The crystal's relaxation began in space group R-3m with 13 atoms in the primitive cell, and didn't keep that symmetry."]}}